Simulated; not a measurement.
{"formula": "Ba2Zn2O2TeSe", "space_group": "P3m1", "property": "surface energy and band edges", "of": {"face": "(1 0 -1 1)", "terminations": ["Zn, with Se at 0.29 Å beneath it as cut", "O, with Ba at 0.31 Å beneath it as cut"]}, "method": {"name": "r²SCAN on a slab", "program": "dft"}, "notes": ["The slab's two sides differ, so its energy and stress are their means, and any pair of numbers is in the order of the terminations.", "The slab is bare and stoichiometric. A learned potential (PET-OMat) chose its cut.", "The values leave out spin–orbit coupling.", "The remaining notes are on the crystal's structure and ground state.", "The gap of an oxide of Zn, Cd, In or tetravalent Sn in r²SCAN is often half the real one.", "With spin–orbit coupling a gap in r²SCAN is usually too narrow, so it needn't be nearer the real one than the gap without."], "caution": "Some of these results are doubtful; see the notes after them.", "values": {"mean_surface_energy_J_per_m2": null, "ionisation_energy_eV": null, "electron_affinity_eV": null}, "structure": {"cell": {"a": 4.248, "c": 12.517}, "sites": [["Ba", "1a", 0, 0, 0], ["Ba", "1b", "1/3", "2/3", 0.4819], ["Zn", "1c", "2/3", "1/3", 0.2711], ["Zn", "1c", "2/3", "1/3", 0.7892], ["O", "1c", "2/3", "1/3", 0.4217], ["O", "1c", "2/3", "1/3", 0.9403], ["Te", "1a", 0, 0, 0.7044], ["Se", "1b", "1/3", "2/3", 0.2038]], "relaxed_in": "r²SCAN", "starting_structure": "a calculated one from the Open Quantum Materials Database", "slab": {"atoms": 40, "thickness_A": 17.6, "surface_cell": {"a": 4.25, "b": 13.22, "gamma": 80.8}}}, "ground_state": {"method": "r²SCAN", "program": "dft", "energy_above_hull_meV_per_atom": 43, "magnetic_order": "none"}, "notes_on_the_results": {"notes": ["As cut, the slab has an electric field inside, from a polar cut or from charge that passes between its sides, and it wasn't relaxed. Another termination of this face needn't have one. Such a field tilts a slab's levels, and makes its energy depend on its thickness. So its figures are unreliable, and none is given as a value.", "The cut breaks 3.6 Ba–O (2.56 to 2.57 Å), 3.6 Ba–Se (3.54 Å), 1.8 Ba–Te (3.71 Å), 1.8 Zn–Se (2.59 Å) and 1.8 Zn–Te (2.67 Å) bonds per nm², for the two new faces together."], "on_the_method": {"known_error": "None applies, since it gives no value."}}, "run_times": {"this_property": ["The learned potential PET-OMat, first guess at the structure, which DFT may not use (8 atoms): 9 s on 4 vCPUs (Intel Xeon).", "The learned potential PET-OMat, screening and relaxations of candidate slabs, 4 runs (at most 128 atoms): from 28 s (1 face) to 2.6 min (12 faces) on 16 vCPUs (AMD EPYC), summing to 4.7 min.", "r²SCAN relaxation in a fixed cell, 4 runs (cell with vacuum): from 25 s (24 atoms, 8 k-points, 6 steps) to 61 s (64 atoms, 6 k-points, 5 steps) on 16 vCPUs (Intel Xeon), summing to 3.0 min.", "r²SCAN single point, 10 runs: from 20 s (40 atoms, 6 k-points, cell with vacuum) to 3.9 min (40 atoms, 65 k-points, cell with vacuum) on 16 vCPUs (Intel Xeon), summing to 12 min.", "r²SCAN single point, 7 runs: from 11 s (8 atoms, 70 k-points) to 46 s (24 atoms, 10 k-points, cell with vacuum) on 4 vCPUs, summing to 2.7 min.", "r²SCAN single point with band energies, 2 runs (cell with vacuum): 1.8 min (40 atoms, 10 k-points, bands at 21 k-points) and 2.2 min (64 atoms, 6 k-points, bands at 17 k-points) on 16 vCPUs (Intel Xeon).", "r²SCAN single point with band energies, 2 runs (8 atoms, bands at 1 k-point): 7 s (50 k-points) and 11 s (144 k-points) on 4 vCPUs (Intel Xeon).", "HSE06 single point, 3 runs: from 19 s (24 atoms, 3 k-points, cell with vacuum) to 34 s (40 atoms, 2 k-points, cell with vacuum) on 16 vCPUs, summing to 74 s.", "Together these used 6.9 vCPU-hours.", "These runs were for 4 cuts of its faces together."]}}